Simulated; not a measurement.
{"formula": "SnGe2As3", "space_group": "C2/m", "property": "Mössbauer parameters", "of": {"nucleus": "119Sn"}, "method": {"name": "r²SCAN+rVV10", "program": "dft", "known_error": "In our tests its isomer shifts missed 27 measured ones by 0.12 mm/s on average, and its splittings were typically a quarter off, and too large for tin(II)."}, "notes": ["The parameters are for atoms at rest. Velocities are for the γ ray of 23.87 keV. The splitting has the sign of eQVzz, for the excited level's tabulated quadrupole moment Q of −132 mb (Stone, IAEA, INDC(NDS)-0833, 2021).", "The isomer shift is against CaSnO₃ or SnO₂, from the density at the nucleus by a straight line that is fitted to the measured shifts of 27 sites. How well it ranks similar crystals hasn't been tested.", "Spin–orbit coupling is left out, which can move the gradients at and beside Sn. In our tests it moved some heavy elements' by next to nothing, and Bi's in Bi₂Se₃ by over half.", "Where the asymmetry is near 1, the signs and Vzz's axis say little."], "caution": "The crystal's structure or ground state is in some doubt; see the notes after the results.", "values": {"sites": {"Sn": {"isomer_shift_mm_per_s": 1.89, "quadrupole_splitting_mm_per_s": 0.49, "Vzz_1e21_V_per_m2": -5.31, "asymmetry": 0.82, "Vzz_axis": "along a"}}}, "structure": {"cell": {"a": 16.447, "b": 3.865, "c": 9.736, "beta": 103.03}, "sites": [["Sn", "4i", 0.2476, 0, 0.2867], ["Ge", "4i", 0.1251, 0, 0.4213], ["Ge", "4i", 0.4326, 0, 0.9137], ["As", "4i", 0.15, 0, 0.0319], ["As", "4i", 0.1432, 0, 0.6786], ["As", "4i", 0.4645, 0, 0.6754]], "relaxed_in": "r²SCAN+rVV10", "starting_structure": "a calculated one, made by putting other elements into a structure from the Materials Project or the Crystallography Open Database and relaxing it with the learned potential PET-OMat"}, "ground_state": {"method": "r²SCAN+rVV10", "program": "dft", "energy_above_hull_meV_per_atom": 30, "magnetic_order": "none"}, "notes_on_the_results": {"notes": ["By Löwdin's projections, Sn's valence shell holds 1.34 s and 2.33 p electrons, of which the p orbital along the axis of Vzz holds 0.80 electrons, and the two across it 0.76 each on average. These counts move charge from anions to cations, so they compare only between sites with like neighbours, and to about 0.03 electron. In our tests an imbalance of under 0.2 electron followed the gradient poorly. In a few test crystals an s electron was worth about +3.6 mm/s of shift, and a p electron −0.4.", "The remaining notes are on the crystal's structure and ground state.", "In r²SCAN+rVV10, a gap as narrow as this crystal's is often half the real one, or less."]}, "run_times": {"this_property": ["r²SCAN+rVV10 single point with electric field gradients (12 atoms, 144 k-points): 13 s on 16 vCPUs (AMD EPYC).", "r²SCAN+rVV10 single point (12 atoms, 144 k-points): 13 s on 16 vCPUs (AMD EPYC).", "Together these used 6.9 vCPU-minutes."]}}